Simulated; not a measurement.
{"material": "amorphous Hf₅₁Al₂₄Sr₁₆Ti₉ oxide", "family": "amorphous high-κ oxides", "design": {"base": "Hf", "second": "Al", "second_percent": 24, "third": "Sr", "third_percent": 16, "fourth": "Ti", "fourth_percent": 9, "nitrogen": 0}, "nominal_atomic_percent": {"Al": 8.82, "Hf": 18.75, "O": 63.24, "Sr": 5.88, "Ti": 3.31}, "method": "One cell of this glass, which learned potentials quenched from the melt and DFT then relaxed. One cell's values scatter about the glass's. Springs kept the hot anions from pairing. So fast a quench leaves more disorder than a real glass has, and the composition may really crystallise or unmix. VASP then calculated the cells in r²SCAN+rVV10 at one k-point, without spin. A cell counts as relaxed if no force is over 0.15 eV/Å. A learned potential proposes how the ions follow a strain or a field, and directions in which it slides are pinned. That can leave one cell's modulus a fifth too high. The moduli are Voigt's averages, an upper bound. Neighbours are counted within 1.32 times the cation's usual distance to its three nearest anions, and their means are over the cations. The mean bond length averages each kind of bond's median. The formation energy is from the elements' crystals and molecules, whose runs had their own cutoff and k-meshes, with no correction. The electrons' responses are plain r²SCAN's. The spectrum is of independent electrons on a finer mesh, with the empty bands raised by HSE06's shift. Tauc's line is fitted where α is 30,000 to 200,000 per cm, and no gap is given where it ends well below the cells' lowest transitions. The index is at 633 nm, from ε∞ in a finite field, with that spectrum's dispersion.", "check_against_measurements": {"summary": "Against measurements on dense films and bulk glasses of oxides and oxynitrides, this method's mean error, and its root-mean-square error in a change, were: density 1% low and 5% (45 cases); Young's modulus 18% low and 21% (29 cases); index 1% high and 3% (34 cases); dielectric constant κ 3% low and 37% (76 cases); Tauc gap 13% low and 23% (31 cases, and 1 with no value). Over amorphous materials of all sorts, they were 1% high and 2% for 50 bond lengths, and 1% high and 13% for 53 coordination numbers. No formation energy or thermal conductivity was compared.", "properties": {"density": {"bar": "met", "least_change_taken_as_resolved": "12%"}, "Young's modulus": {"bar": "missed, with an error in a change of 21% (23% among films), against a bar of 11% and 64% for predicting no change", "least_change_taken_as_resolved": "26%"}, "refractive index": {"bar": "missed, with an error in a change of 4.1% among films, against a bar of 3.5% and 19% for predicting no change", "least_change_taken_as_resolved": "7%"}, "dielectric constant κ": {"bar": "missed, with an error in a change of 37% (45% among films), against a bar of 15% and 90% for predicting no change", "least_change_taken_as_resolved": "57%"}, "Tauc gap": {"bar": "missed, with an error in a change of 23%, against a bar of 9% and 39% for predicting no change", "least_change_taken_as_resolved": "26%"}, "mean bond length": {"bar": "missed, with an error in a change of 2.7% among films, against a bar of 2% and 22% for predicting no change", "least_change_taken_as_resolved": "4%"}, "mean coordination number": {"bar": "missed, with an error in a change of 13% (15% among films), against a bar of 10% and 69% for predicting no change", "least_change_taken_as_resolved": "17%"}}}, "atoms_in_the_cell": {"Al": 10, "Hf": 19, "O": 65, "Sr": 6, "Ti": 3}, "density_g_per_cm3": 6.641, "youngs_modulus_gpa": 120.423, "mean_coordination": 5.737, "mean_bond_length_angstrom": 2.131, "formation_energy_ev_per_atom": -3.526, "bulk_modulus_gpa": 108.861, "shear_modulus_gpa": 45.766, "failures": [], "structure_from_the_learned_potential": {"cubic_cell_side_angstrom": 11.067, "positions_angstrom": {"Al": [[1.484, 10.459, 6.099], [5.205, 9.192, 3.689], [6.984, 10.484, 5.83], [10.818, 8.391, 2.153], [4.056, 10.391, 6.553], [1.937, 5.734, 1.609], [5.629, 2.643, 6.286], [4.062, 4.242, 2.169], [2.231, 8.044, 3.34], [9.537, 3.907, 10.125]], "Hf": [[1.844, 3.112, 10.923], [4.13, 6.518, 10.114], [1.716, 5.075, 4.872], [0.835, 6.382, 9.025], [9.751, 8.944, 10.441], [8.551, 0.946, 8.852], [4.936, 1.447, 9.407], [7.983, 7.57, 4.352], [7.569, 2.791, 0.859], [9.764, 0.457, 5.651], [3.138, 3.92, 7.844], [5.907, 9.501, 9.714], [4.501, 1.122, 1.811], [6.574, 4.465, 9.264], [2.929, 1.998, 4.505], [7.757, 7.438, 7.532], [7.397, 1.932, 4.088], [10.888, 7.588, 5.566], [0.764, 0.222, 2.641]], "O": [[8.46, 2.965, 8.984], [3.896, 8.103, 3.65], [5.055, 10.574, 2.709], [6.69, 0.321, 9.215], [6.634, 3.568, 5.15], [0.394, 6.583, 7.176], [6.016, 8.292, 8.149], [5.759, 2.81, 8.012], [2.772, 5.173, 3.094], [0.942, 4.436, 1.056], [1.093, 1.297, 0.774], [2.716, 9.225, 6.684], [4.575, 0.311, 11.018], [3.525, 2.977, 0.96], [7.622, 8.808, 5.954], [8.213, 0.027, 7.034], [10.869, 5.363, 4.792], [0.075, 2.42, 9.817], [10.33, 5.154, 9.274], [3.904, 2.859, 6.144], [7.524, 5.459, 7.84], [10.618, 10.046, 1.246], [1.237, 3.244, 7.153], [10.123, 1.561, 7.37], [2.687, 0.833, 2.814], [1.354, 0.225, 7.714], [7.973, 4.584, 10.88], [9.638, 7.733, 0.976], [5.316, 9.723, 5.471], [8.183, 5.898, 3.213], [0.45, 8.135, 9.948], [6.083, 6.199, 10.229], [3.447, 5.69, 0.725], [2.894, 5.305, 6.431], [1.25, 7.269, 1.999], [10.036, 10.964, 9.833], [2.753, 7.165, 8.817], [4.402, 8.503, 10.527], [7.853, 3.458, 2.807], [10.046, 1.19, 2.313], [3.005, 0.336, 5.598], [4.599, 5.02, 8.688], [5.632, 5.028, 2.344], [9.004, 8.138, 8.792], [5.971, 2.825, 10.637], [2.987, 2.236, 9.196], [1.151, 9.402, 3.131], [9.696, 3.046, 0.627], [4.45, 10.808, 8.227], [4.389, 2.766, 3.318], [1.414, 3.173, 4.238], [8.114, 11.004, 4.415], [6.76, 8.539, 3.103], [8.328, 1.074, 0.086], [0.569, 0.517, 4.731], [6.166, 1.106, 5.623], [10.943, 9.571, 6.068], [2.012, 4.661, 9.496], [9.89, 8.144, 3.716], [6.557, 1.476, 2.16], [7.506, 9.151, 10.849], [9.048, 6.789, 6.016], [6.347, 6.355, 4.963], [9.191, 2.26, 4.936], [1.662, 7.198, 4.761]], "Sr": [[7.837, 10.406, 1.903], [10.294, 3.727, 2.981], [9.65, 4.428, 6.845], [2.373, 9.555, 9.259], [4.165, 7.29, 6.293], [7.408, 6.758, 0.993]], "Ti": [[6.719, 4.976, 3.787], [0.708, 1.835, 8.123], [10.286, 1.202, 0.38]]}}, "structure_relaxed_by_dft": {"cubic_cell_side_angstrom": 11.033, "positions_angstrom": {"Al": [[1.484, 10.427, 6.058], [5.212, 9.137, 3.689], [6.977, 10.445, 5.83], [10.797, 8.339, 2.165], [4.045, 10.35, 6.526], [1.938, 5.698, 1.632], [5.55, 2.637, 6.211], [4.049, 4.206, 2.141], [2.248, 8.0, 3.351], [9.504, 3.891, 10.073]], "Hf": [[1.822, 3.107, 10.871], [4.118, 6.532, 10.11], [1.718, 5.023, 4.912], [0.859, 6.352, 9.001], [9.731, 8.909, 10.433], [8.549, 0.953, 8.83], [4.898, 1.447, 9.383], [7.981, 7.521, 4.357], [7.521, 2.812, 0.851], [9.754, 0.463, 5.67], [3.223, 3.884, 7.808], [5.876, 9.518, 9.706], [4.502, 1.092, 1.808], [6.529, 4.489, 9.235], [2.857, 1.958, 4.434], [7.74, 7.421, 7.527], [7.399, 1.919, 4.083], [10.882, 7.556, 5.552], [0.745, 0.189, 2.615]], "O": [[8.379, 2.97, 8.932], [3.916, 8.037, 3.628], [5.075, 10.527, 2.718], [6.653, 0.375, 9.146], [6.598, 3.549, 5.12], [0.434, 6.554, 7.149], [5.999, 8.29, 8.154], [5.5, 2.885, 7.948], [2.769, 5.115, 3.11], [0.928, 4.423, 1.049], [1.059, 1.291, 0.753], [2.7, 9.191, 6.65], [4.599, 0.268, 10.972], [3.507, 2.94, 0.926], [7.589, 8.765, 5.949], [8.213, 0.003, 7.033], [10.841, 5.364, 4.783], [0.023, 2.467, 9.773], [10.304, 5.141, 9.232], [3.838, 2.889, 6.003], [7.479, 5.44, 7.788], [10.605, 9.976, 1.262], [1.262, 3.258, 7.099], [10.102, 1.583, 7.372], [2.674, 0.779, 2.752], [1.339, 0.237, 7.659], [7.943, 4.588, 10.833], [9.605, 7.688, 0.994], [5.311, 9.692, 5.455], [8.189, 5.854, 3.209], [0.46, 8.095, 9.945], [6.074, 6.21, 10.216], [3.447, 5.647, 0.745], [2.903, 5.301, 6.47], [1.26, 7.236, 2.008], [10.019, 10.925, 9.832], [2.753, 7.183, 8.806], [4.382, 8.508, 10.53], [7.848, 3.434, 2.8], [9.981, 1.163, 2.3], [3.009, 0.337, 5.571], [4.588, 5.109, 8.645], [5.643, 4.959, 2.289], [9.009, 8.106, 8.769], [5.93, 2.841, 10.571], [2.904, 2.191, 9.157], [1.159, 9.355, 3.171], [9.639, 3.051, 0.633], [4.416, 10.782, 8.2], [4.364, 2.717, 3.278], [1.357, 3.159, 4.195], [8.105, 10.969, 4.421], [6.771, 8.5, 3.099], [8.281, 1.099, 0.047], [0.59, 0.534, 4.697], [6.168, 1.102, 5.645], [10.899, 9.562, 6.039], [2.05, 4.645, 9.456], [9.87, 8.103, 3.718], [6.549, 1.467, 2.14], [7.496, 9.152, 10.812], [9.036, 6.773, 6.017], [6.319, 6.319, 4.928], [9.176, 2.272, 4.942], [1.685, 7.135, 4.759]], "Sr": [[7.814, 10.369, 1.909], [10.255, 3.765, 2.971], [9.608, 4.393, 6.804], [2.34, 9.549, 9.249], [4.176, 7.252, 6.355], [7.37, 6.762, 1.02]], "Ti": [[6.705, 4.948, 3.763], [0.754, 1.865, 8.099], [10.23, 1.221, 0.387]]}}, "run_times": ["melt and quench on the learned potential PET-MAD-S 1.6 (with VASP's single points, to correct its pressure), 6 runs (98 to 103 atoms): 4,542 to 9,160 s each on 4 vCPUs (AMD EPYC, Intel Xeon).", "r²SCAN+rVV10 relaxation in VASP, 6 runs (98 to 103 atoms): 300 to 885 s each on 16 vCPUs (AMD EPYC, Intel Xeon).", "r²SCAN response to a field in VASP, 4 runs (98 to 103 atoms): 699 to 2,618 s each on 16 vCPUs (AMD EPYC, Intel Xeon).", "r²SCAN+rVV10 force constants in VASP, 4 runs (98 to 103 atoms): 617 to 1,974 s each on 16 vCPUs (AMD EPYC, Intel Xeon).", "r²SCAN+rVV10 elastic constants in VASP, 6 runs (98 to 103 atoms): 736 to 2,396 s each on 16 vCPUs (AMD EPYC, Intel Xeon).", "HSE06 levels in VASP, 4 runs (98 to 103 atoms): 155 to 328 s each on 16 vCPUs (AMD EPYC, Intel Xeon).", "r²SCAN optical spectrum in VASP, 4 runs (98 to 103 atoms): 483 to 998 s each on 16 vCPUs (AMD EPYC, Intel Xeon)."]}